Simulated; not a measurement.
{"formula": "ZnV2O6", "space_group": "C2/m", "property": "point defect", "of": {"defect": "Al on Zn's site"}, "method": {"name": "HSE06 supercell at one k-point, with the atoms relaxed from where r²SCAN left them after a search in PBEsol, and corrected for its size, with r²SCAN's changes of energy in a larger supercell of 144 atoms", "program": "VASP 6.6.1, with our DFT code for the band gap and the permittivities, and pydefect 0.10.1 for the correction", "known_error": "Twenty donors' levels were 0.13 eV from measured ones on average, but the eight deeper than 0.1 eV were 0.3 off and the worst 1.2; those tests had no larger supercell and no relaxation in the hybrid."}, "notes": ["Charges from +1 to −1 were calculated, in a supercell of 72 atoms whose images lie 9.6 Å apart. There, at one mean-value k-point, away from Γ, VASP relaxed nine defect structures with PBEsol, and then, with r²SCAN, the best at each charge that the defect held. A relaxation stops, often at its first step in the second functional, once it is predicted to gain under 4 meV more in the first or 8 meV in the second, and that gain is counted. One that runs out of steps may have up to 50 meV left. The size correction (after Kumagai and Oba) uses a static permittivity of 10 to 27 by axis.", "Only the nearest neighbours are listed, so longer bonds may be left out.", "In such a compound of V, HSE06's gap may be too wide as well as too narrow, and the levels' depths err with it.", "The remaining notes are on the crystal's structure and ground state.", "A measured crystal that otherwise matches it is reported with a distortion to a lower symmetry, which the calculated one lacks.", "In our tests on thirteen oxides of pentavalent V, the gap in r²SCAN was from 13% narrower than the measured one to 30% wider, and more often wider."], "caution": "Some of these results are doubtful; see the notes after them.", "structure": {"cell": {"a": 9.265, "b": 3.478, "c": 6.632, "beta": 110.34}, "sites": [["Zn", "2a", 0, 0, 0], ["V", "4i", 0.1958, 0, 0.6607], ["O", "4i", 0.0379, 0, 0.7276], ["O", "4i", 0.3059, 0, 0.4325], ["O", "4i", 0.3458, 0, 0.8888]], "relaxed_in": "r²SCAN", "starting_structure": "a calculated one from the Materials Project"}, "values": {"host_band_gap_eV": 3.99, "stable_charges": [1, 0], "further_charges_may_be_stable": true, "transition_levels": [{"charges": "+1/0", "above_valence_band_eV": 2.52, "below_conduction_band_eV": 1.47}], "capture_of_a_carrier": {"charge_before": 0, "captures": "hole", "zero_phonon_line_eV": 2.52, "relaxation_energy_eV": 1.08, "mean_phonon_energy_meV": 76, "huang_rhys_factor": null, "classical_barrier_to_nonradiative_capture_eV": 0.48, "emission_peak_if_radiative_eV": 1.44, "emission_width_at_300_K_eV": 0.71}}, "ground_state": {"method": "r²SCAN", "program": "our DFT code", "energy_above_hull_meV_per_atom": 4, "magnetic_order": "none"}, "repeats": [{"of": "the study of a defect in HSE06", "report": ["Where the record gives no value, any figure that this repeat has for it isn't a value either.", "Our DFT code repeated one HSE06 run for each charge that counts, on the structure that was picked from VASP's runs, with its own PAW files. Counting from the valence-band top, it has (+1/0) at 2.62 eV (2.52 eV). The defect's emission peaks at 1.49 eV (1.44 eV). The band is 0.73 eV wide (0.71 eV) at 300 K, but that keeps the phonons' energy from VASP's forces. The light is that of the transition that was picked from VASP's levels, and its relaxation is 1.13 eV (1.08 eV). VASP's values are in brackets. The relaxations, the gap, the step from the supercell's k-point to the true valence-band top and the permittivity weren't repeated. Our DFT code's orbitals weren't examined, so VASP's runs decide which states count. The larger supercell wasn't repeated, so our DFT code's energies are the first one's, with the changes that VASP found in the larger.", "VASP finds no acceptor level, and the states that our DFT code repeated give none.", "The repeat doesn't remove any doubt that the notes give."], "run_times": {"this_calculation": ["Our DFT code, HSE06 single point, 4 runs (72 atoms, 1 k-point): from 39 s (charged cell) to 2.3 min (spin-polarised) on 16 vCPUs (AMD EPYC), summing to 4.8 min.", "pydefect, finite-size charge corrections, 2 runs: 3 s each on 4 vCPUs (AMD EPYC).", "Our DFT code, r²SCAN single point with band energies (9 atoms, 240 k-points, bands at 26 k-points): 12 s on 4 vCPUs (AMD EPYC).", "Together these used 78 vCPU-minutes."]}}], "notes_on_the_results": {"notes": ["VASP then relaxed the perfect cell and two of the defect's structures in HSE06, on the same lattice. The perfect cell's atoms moved by up to 0.04 Å, which gained 0.35 eV, and the defect's structures were given the same moves beforehand. The valence-band top is the perfect cell's highest level, moved by r²SCAN's step from its k-point to the true top. The gap of 3.99 eV is HSE06's by our DFT code on r²SCAN's structure, plus the 0.17 eV by which relaxing widened it at the cell's k-point.", "With r²SCAN, VASP also relaxed the states that are stable or nearly so in a larger supercell, of 144 atoms whose images lie 12.6 Å apart, and corrected them likewise. That changed their energies by +0.02 eV at +1 and −0.12 eV at 0. HSE06 wasn't run in that cell, and its energies at those charges are given the same changes. A still larger cell might move a level by up to as much again, either way.", "As the Fermi level rises through the gap, the defect's charge goes from +1 to 0. (+1/0) lies 2.52 eV above the valence-band top and 1.47 eV below the conduction-band bottom. No negative state was found to be stable in the gap (but no starting structure put a second electron into the first one's distortion).", "Counting from the valence-band top, the study from r²SCAN's energies, in HSE06's gap of 3.82 eV on r²SCAN's structure, has (+1/0) at 3.11 eV. That study's energy at a charge of 0 isn't plain r²SCAN's, whose self-interaction tends to spread a carrier. The trapped electron's energy is taken from its orbital, as calculated in the same structure without that carrier.", "At a charge of +1, it has 6 O at 1.88 to 1.95 Å, where Zn had 6 O at 1.97 to 2.21 Å. At a charge of 0, with one unpaired electron and 86% of the atoms' spin on one V, it has 6 O at 1.87 to 2.04 Å, where Zn had 6 O at 1.97 to 2.21 Å.", "The defect's own relaxation in HSE06 gained 0.03 eV at +1 and 0.45 eV at 0. With self-interaction taken out, the study in r²SCAN traps an electron 0.70 eV from the conduction-band bottom, at a charge of 0. Methods can differ by half an eV or more on such a carrier, even on one structure.", "At a charge of 0 the defect can capture a hole from the valence-band top, which frees 2.52 eV. The atoms then move, by 7.0 amu^½ Å in mass-weighted distance, and give 1.08 eV to phonons, so the emission peaks at 1.44 eV. Of that relaxation, 0.25 eV is the correction for the cell's size, mostly for the ions' polarisation beyond it. The motion and its forces are only those within the cell. By the forces that set off that motion, the phonons' mean energy is 76 meV, and so the Huang–Rhys factor is 14. That makes the band 0.67 eV wide at half its height in the cold, and 0.71 eV at 300 K. The two states' parabolas cross 0.48 eV up, which is the classical barrier to capture without light. Any error in HSE06's gap passes into these energies. Stiff modes rule the phonons' mean energy, and far softer ones the atoms' motion, so that Huang–Rhys factor can't be trusted. In our one test, HSE06 put the emission of C in GaN 0.6 eV too low.", "At a charge of −1 the extra electrons spread widely from each of the search's usual starting structures that settled in PBEsol, whose conduction band lies too low. So four distorted starting structures were relaxed again at a k-point where that band lies 0.10 eV higher. None gave a settled structure with those electrons localised in the gap. A DX centre isn't ruled out."]}, "run_times": {"this_property": ["Our DFT code, r²SCAN single point (9 atoms, 108 k-points): 6 s on 4 vCPUs (AMD EPYC).", "Our DFT code, HSE06 single point with band energies (9 atoms, 108 k-points, bands at 6 k-points): 59 s on 16 vCPUs (AMD EPYC).", "Our DFT code, r²SCAN single point with band energies (9 atoms, 240 k-points, bands at 4 k-points): 9 s on 4 vCPUs (AMD EPYC).", "Our DFT code, r²SCAN DFPT Γ-point phonons, permittivity and Born charges with their ground state (9 atoms, 144 k-points, further k-points of its own for the field's response): 16 s on 16 vCPUs (AMD EPYC).", "pydefect, finite-size charge corrections, 19 runs: 2 to 4 s each on 4 vCPUs, summing to 42 s.", "Its runs, timed or not, include those on the perfect crystal, and the semilocal search for the defect's structures."]}}